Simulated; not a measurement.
{"formula": "La2Ir2Al", "space_group": "Cmce", "property": "plasma frequency and Fermi velocity", "method": {"name": "r²SCAN", "program": "The DFT code and BoltzTraP2 26.3.1", "known_error": "In our tests on 28 metals, its plasma frequencies missed the measured ones by 13% in the median and were mostly too high, most of all in the magnets Fe and FeSn, at 1.7 and 2.6 times the measured."}, "notes": ["BoltzTraP2 interpolated the bands from 1064 irreducible k-points. The sums over the Fermi surface are at 300 K, without spin–orbit coupling. The plasma frequency is Drude's, unscreened. All electrons are taken to have one mean free path λ, which isn't calculated. Correlations that make electrons heavier are left out."], "values": {"plasma_frequency_eV": 3.2, "rms_fermi_velocity_1e5_m_per_s": 3.32, "resistivity_times_mean_free_path_1e-16_ohm_m2": 17.3, "lowest_plasma_frequency_eV": 2.72, "highest_plasma_frequency_eV": 3.81, "resistivity_times_mean_free_path_along_best_axis_1e-16_ohm_m2": 13.1, "resistivity_times_mean_free_path_along_worst_axis_1e-16_ohm_m2": 21.7}, "structure": {"cell": {"a": 5.978, "b": 10.123, "c": 7.381}, "sites": [["La", "8f", 0, 0.1632, 0.4078], ["Ir", "8e", 0.25, 0.4088, 0.25], ["Al", "4a", 0, 0, 0]], "relaxed_in": "r²SCAN", "starting_structure": "a calculated one, made by putting other elements into a structure from the Materials Project or the Crystallography Open Database and relaxing it with the learned potential PET-OMat"}, "ground_state": {"method": "r²SCAN", "program": "dft", "energy_above_hull_meV_per_atom": 30, "magnetic_order": "none"}, "notes_on_the_results": {"notes": ["The plasma frequency is 3.81 eV along c, 2.96 along a and 2.72 along b, with a root mean square of 3.20. On their own k-mesh, these sums have 0.79 states per eV and atom at the Fermi level.", "The resistivity times λ is 13.1 × 10⁻¹⁶ Ω m² along c, 19.7 along a and 21.7 along b, with a harmonic mean of 17.3.", "The remaining notes are on the crystal's structure and ground state.", "The crystal lies 30 meV per atom above another structure of this formula, one from Alexandria in space group C2/c."]}, "run_times": {"this_property": ["r²SCAN single point with band energies, 7 runs (10 atoms, 192 k-points): from 8 s (bands at 69 k-points) to 36 s (bands at 320 k-points) on 16 vCPUs, summing to 2.5 min.", "BoltzTraP2, band interpolation and Boltzmann transport, 4 runs (10 atoms, 6 bands): from 7 s (69 irreducible k-points) to 19 s (1,064 irreducible k-points) on 4 vCPUs (AMD EPYC), summing to 45 s.", "Together these used 43 vCPU-minutes."]}}